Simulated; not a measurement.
{"formula": "Cs2SrPu2O7", "space_group": "I4/mmm", "property": "magnetic ground state among collinear orders", "method": {"name": "r²SCAN", "program": "dft", "known_error": "On compounds of Ce, Yb and the actinides in our tests, it told rightly whether a magnet has a net moment or is an antiferromagnet in 29 of 41, and gave moments to 30 of 43 that have no magnetic order."}, "notes": ["The moments are spins alone, and a site's is that within a sphere whose radius is about 0.4 of its atom's shortest bond.", "A label such as O2 counts that element's sites, in the structure's order.", "A partly filled 5f shell has several states in r²SCAN, and a calculation can end in one that is up to 0.1 eV per atom above the lowest, with another gap and another ranking of the magnetic orders.", "The moments on plutonium are the spins alone, without the orbital moment, which opposes the spin and is usually as large or larger. The real moments on plutonium, and their order, may be quite different, or they may vanish.", "r²SCAN puts the filled 5f levels of plutonium too high and the empty ones too low, so the real gap may be much wider than r²SCAN's, as it was by 1.5 to 2 eV in our tests of three dioxides."], "caution": "Some of these results are doubtful; see the notes after them.", "structure": {"cell": {"a": 4.343, "c": 23.429}, "sites": [["Cs", "4e", 0, 0, 0.1914], ["Sr", "2a", 0, 0, 0], ["Pu", "4e", 0, 0, 0.4103], ["O", "2b", 0, 0, 0.5], ["O", "4e", 0, 0, 0.326], ["O", "8g", 0, 0.5, 0.0791]], "relaxed_in": "r²SCAN", "starting_structure": "a calculated one from the Alexandria database"}, "values": {"magnetic_order": "antiferromagnetic", "kind_of_order_is_decided_in_this_method": true, "net_moment_μB_per_formula_unit": 0.0, "site_moments_μB": {"Pu": [2.63, -2.63], "O2": [0.09, -0.09], "O3": [0.04, -0.04]}, "list_of_orders_from_another_structure_or_filling": [{"order": "spins opposed in none of the Pu–Pu pairs at 4.18 Å, half at 4.34 Å and half at 8.11 Å", "energy_meV_per_magnetic_atom": -181}, {"order": "spins opposed in all of the Pu–Pu pairs at 4.18 Å, all at 4.34 Å and half at 8.11 Å", "energy_meV_per_magnetic_atom": -146}, {"order": "spins opposed in all of the Pu–Pu pairs at 4.18 Å, half at 4.34 Å and half at 8.11 Å", "energy_meV_per_magnetic_atom": -104}, {"order": "spins opposed in none of the Pu–Pu pairs at 4.18 Å, all at 4.34 Å and half at 8.11 Å", "energy_meV_per_magnetic_atom": -99}, {"order": "the ground state's order (spins opposed in all of the Pu–Pu pairs at 4.18 Å, none at 4.34 Å and all at 8.11 Å)", "energy_meV_per_magnetic_atom": -3.9}, {"order": "parallel spins", "energy_meV_per_magnetic_atom": 0}]}, "ground_state": {"method": "r²SCAN", "program": "dft", "energy_above_hull_meV_per_atom": 24}, "notes_on_the_results": {"notes": ["By their coarse meshes of k-points, the list's energies can be several meV off.", "Spins are opposed in all of the Pu–Pu pairs at 4.20 Å and in none at 4.34 Å. The spins form alternating (001) layers, 4.2 to 7.5 Å apart. The pairs that O bridges at over 140° are Pu–O–Pu at 4.20 Å (180°), all opposed; and Pu–O–Pu at 4.34 Å (167°), all parallel.", "This is the lowest state found from 13 collinear starts. The list's distances and energies, per Pu, are from rougher runs with fewer k-points, on the structure to which parallel spins first relaxed. With the two compared states relaxed and with the full k-points, this state lies 12.2 meV per Pu below parallel spins. The order that is lowest in the list ends 16.8 meV per Pu above this one. The list leaves out further states, from −4.1 up. In the list, the states at −3.9 and 0 are metals.", "Parallel spins gain 192 meV per Pu on leaving the crystal's symmetry, under which the electrons share a degenerate level's orbitals equally. That comes from filling some of those orbitals rather than others, together with the distortion, and mostly from the filling if the atoms hardly move. The comparison of the orders allows for it.", "Spin–orbit coupling, which the search of orders leaves out, splits an f shell's levels by itself, so the real crystal may gain nothing by distorting.", "A distortion to a lower symmetry strains the crystal by up to 0.2% and shifts atoms by up to 0.03 Å, which is averaged out in the structure that is given.", "The list is from before parallel spins gained 192 meV per Pu, so its differences hold much of that gain, and aren't couplings of the spins.", "Its bands and formation energy have no values with spin–orbit coupling, since the further runs for that didn't find the crystal's gap again, even without the coupling.", "The sizes of their spin moments in μB with the coupling, and in brackets without it, are: Pu 2.43 (2.70)."]}}